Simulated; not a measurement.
{"formula": "Fe3Ni2Pd2", "space_group": "Cmmm", "property": "Bader charges", "method": {"name": "r²SCAN, with Bader's analysis of the density", "program": "our DFT code", "known_error": "In our tests on over 100 crystals, our DFT code's and VASP's mean charges of an element differed by 0.01 e in the median, and by about 0.3 e at most, in perchlorates, where our DFT code's match a calculation with all the electrons."}, "notes": ["Sites are numbered by element in the order of the structure's list, and are given only where an element's atoms differ by 0.05 e or more.", "A Bader charge is not an oxidation state: in a salt it's usually smaller, and in an alloy it also counts how the atoms share the space.", "Our own script averages the atoms' charges, and gives any maximum of the density on a bond between two like atoms of a non-metal or metalloid to those atoms.", "Electrons between the atoms, as in an electride, count as an atom's unless the density has a maximum there.", "The remaining notes are on the crystal's structure and ground state.", "r²SCAN puts the magnetic metals Cr, Fe and Co too low in energy beside many of their compounds, so one that has been made can seem unstable, most of all where that element is among its competing phases.", "r²SCAN can give a metal moments that are too large, or that the real one lacks, and can choose the wrong order."], "values": {"mean_charges_e": {"Fe": 0.56, "Ni": -0.25, "Pd": -0.58}, "charges_of_unlike_sites_e": {"Fe1": 0.61, "Fe2": 0.53}, "mean_basin_volumes_Å3": {"Fe": 11.1, "Ni": 11.7, "Pd": 16.4}}, "structure": {"cell": {"a": 3.717, "b": 18.181, "c": 2.645}, "sites": [["Fe", "2a", 0, 0, 0], ["Fe", "4i", 0, 0.1609, 0], ["Ni", "4j", 0, 0.2879, 0.5], ["Pd", "4j", 0, 0.4247, 0.5]], "relaxed_in": "r²SCAN", "starting_structure": "a calculated one from the Alexandria database"}, "ground_state": {"method": "r²SCAN", "program": "our DFT code", "energy_above_hull_meV_per_atom": 97, "magnetic_order": "ferromagnetic"}, "run_times": {"this_property": ["Our DFT code, r²SCAN single point with Bader charges (7 atoms, 960 k-points, spin-polarised): 27 s on 16 vCPUs (AMD EPYC)."]}}